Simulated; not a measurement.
{"formula": "Zr2TiPd", "space_group": "P4/mmm", "property": "magnetic ground state among collinear orders", "method": {"name": "r²SCAN", "program": "dft", "known_error": "On metals with no moment on V to Ni or in an f shell in our tests, it told rightly whether a magnet has a net moment or is an antiferromagnet in 4 of 7, gave moments to 7 of 18 that have no magnetic order, and made weak magnets' moments several times too large. Its competing phases and elements may have used any of our builds. Put on one zero, their energies agreed within 0.13 meV per atom in nine of ten, but about one magnetic run in fifty ended in another state."}, "notes": ["The moments are spins alone, and a site's is that within a sphere whose radius is about 0.4 of its atom's shortest bond."], "caution": "Some of these results are doubtful; see the notes after them.", "values": {"magnetic_order": "antiferromagnetic", "kind_of_order_is_decided_in_this_method": true, "net_moment_μB_per_formula_unit": 0.0, "site_moments_μB": {"Ti": [1.2, -1.2]}, "list_of_orders": [{"order": "the ground state's order (spins opposed in all of the Ti–Ti pairs at 3.36 Å and none at 6.84 Å)", "energy_meV_per_magnetic_atom": -71}, {"order": "spins opposed in all of the Ti–Ti pairs at 3.36 Å and all at 6.84 Å", "energy_meV_per_magnetic_atom": -51}, {"order": "spins opposed in half of the Ti–Ti pairs at 3.36 Å and none at 6.84 Å (0.5 μB on Ti)", "energy_meV_per_magnetic_atom": -5.2}, {"order": "no moments", "energy_meV_per_magnetic_atom": 0}]}, "structure": {"cell": {"a": 3.363, "c": 6.844}, "sites": [["Zr", "2g", 0, 0, 0.2555], ["Ti", "1c", 0.5, 0.5, 0], ["Pd", "1d", 0.5, 0.5, 0.5]], "relaxed_in": "r²SCAN", "starting_structure": "a calculated one from the Alexandria database"}, "ground_state": {"method": "r²SCAN", "program": "dft", "energy_above_hull_meV_per_atom": 27}, "notes_on_the_results": {"notes": ["By their coarse meshes of k-points, the list's energies can be several meV off.", "Spins are opposed in all of the Ti–Ti pairs at 3.36 Å and in none at 4.76 Å. The spins form alternating (110) layers, 2.4 Å apart. Only some starts reach its moments, and DFT often gives such a metal moments that the real one lacks, so this one's may not be real.", "This is the lowest state found from 14 collinear starts. The list's distances and energies, per Ti, are from rougher runs with fewer k-points, on one structure close to the final one. With the two compared states relaxed and with the full k-points, this state lies 37 meV per Ti below the state without moments."]}}